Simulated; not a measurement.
{"formula": "HfCr2Ga4", "space_group": "I4/mmm", "property": "Bader charges", "method": {"name": "r²SCAN, with Bader's analysis of the density", "program": "our DFT code", "known_error": "In our tests on over 100 crystals, our DFT code's and VASP's mean charges of an element differed by 0.01 e in the median, and by about 0.3 e at most, in perchlorates, where our DFT code's match a calculation with all the electrons."}, "notes": ["A Bader charge is not an oxidation state: in a salt it's usually smaller, and in an alloy it also counts how the atoms share the space.", "Our own script averages the atoms' charges, and gives any maximum of the density on a bond between two like atoms of a non-metal or metalloid to those atoms.", "Electrons between the atoms, as in an electride, count as an atom's unless the density has a maximum there.", "The values leave out spin–orbit coupling.", "The remaining notes are on the crystal's structure and ground state.", "r²SCAN puts the magnetic metals Cr, Fe and Co too low in energy beside many of their compounds, so one that has been made can seem unstable, most of all where that element is among its competing phases.", "r²SCAN can give a metal moments that are too large, or that the real one lacks, and can choose the wrong order."], "values": {"mean_charges_e": {"Hf": 1.37, "Cr": 0.49, "Ga": -0.59}, "mean_basin_volumes_Å3": {"Hf": 15.7, "Cr": 12.4, "Ga": 17.1}}, "structure": {"cell": {"a": 6.484, "c": 5.185}, "sites": [["Hf", "2a", 0, 0, 0], ["Cr", "4d", 0, 0.5, 0.25], ["Ga", "8h", 0.3045, 0.3045, 0]], "relaxed_in": "r²SCAN", "starting_structure": "a calculated one from the Alexandria database"}, "ground_state": {"method": "r²SCAN", "program": "our DFT code", "energy_above_hull_meV_per_atom": 61, "magnetic_order": "antiferromagnetic"}, "run_times": {"this_property": ["Our DFT code, r²SCAN single point with Bader charges (14 atoms, 384 k-points, spin-polarised): 17 s on 16 vCPUs (AMD EPYC)."]}}